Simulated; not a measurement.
{"formula": "C18H8Cl2F3N5O2", "space_group": "P-1", "property": "orbital make-up of the electronic states", "method": {"name": "r²SCAN+rVV10, with Löwdin's projections of the states", "program": "our DFT code", "known_error": "In our tests on 61 crystals, our DFT code and VASP agreed within 0.05 eV on a centre and 1 point on a share nine times in ten, but another choice of orbitals often changes a share by 10 to 60% of itself, and typically moves a centre by 0.1 eV, or by 0.3 for an early metal's d and 0.7 for a metal's p."}, "notes": ["Our DFT code projects the states on free atoms' orbitals, made orthogonal by Löwdin's method, and our own script averages over energy, so counts and shares are approximate.", "A shell's centre is the mean energy of the middle 80% of its filled states, over all its element's atoms, and its marks are the means around their 10% and 90% points. Its count includes its share of the bonds, so a formally empty shell has one too.", "What a shell has below the lowest energy that is counted, as in the 2s bands of N, O and F, is left out, so its count can be short.", "Energies are from the valence-band top, and states are counted down to −12 eV. A shell may have gaps between its marks, so its centre is a mean and needn't be a level. Weight in a distant band can pull a mark far out, and the centre too.", "The shares of the highest filled and the lowest empty state are means over any states that are degenerate with them. Those within 0.3 eV can differ, since a flatter band nearby can outweigh that state.", "The rest of the states lies in shells that aren't named, such as most elements' outer s, or in no orbital, as between the atoms.", "The remaining notes are on the crystal's structure and ground state.", "In a crystal of molecules, the gap in r²SCAN+rVV10 was typically 35 to 45% narrower than by G₀W₀ in our tests."], "values": {"filled_shells": {"C 2p": {"electrons_per_atom": 2.6, "centre_eV": -5.08, "lower_mark_eV": -9.7, "upper_mark_eV": -1.0}, "H 1s": {"electrons_per_atom": 0.7, "centre_eV": -5.97, "lower_mark_eV": -9.8, "upper_mark_eV": -3.0}, "O 2p": {"electrons_per_atom": 4.4, "centre_eV": -3.39, "lower_mark_eV": -8.2, "upper_mark_eV": -1.1}, "N 2p": {"electrons_per_atom": 3.0, "centre_eV": -4.5, "lower_mark_eV": -9.0, "upper_mark_eV": -1.0}, "Cl 3p": {"electrons_per_atom": 5.0, "centre_eV": -3.11, "lower_mark_eV": -6.4, "upper_mark_eV": -1.2}, "F 2p": {"electrons_per_atom": 5.2, "centre_eV": -5.97, "lower_mark_eV": -9.6, "upper_mark_eV": -4.1}}, "shares_within_0.3_eV_of_the_valence_band_top_percent": {"C 2p": 59, "N 2p": 29, "Cl 3p": 7, "O 2p": 3, "the rest": 1}, "shares_within_0.3_eV_of_the_conduction_band_bottom_percent": {"C 2p": 43, "N 2p": 28, "O 2p": 26, "the rest": 3}, "shares_of_the_highest_filled_state_percent": {"C 2p": 62, "N 2p": 30, "Cl 3p": 4, "O 2p": 2, "the rest": 1}, "shares_of_the_lowest_empty_state_percent": {"C 2p": 42, "O 2p": 29, "N 2p": 26, "the rest": 3}}, "structure": {"cell": {"a": 6.883, "b": 10.148, "c": 13.574, "alpha": 72.52, "beta": 81.55, "gamma": 80.13}, "sites": [["C", "2i", 0.0043, 0.2997, 0.4425], ["C", "2i", 0.0355, 0.1365, 0.341], ["C", "2i", 0.0949, 0.7944, 0.9633], ["C", "2i", 0.0955, 0.0921, 0.1665], ["C", "2i", 0.1103, 0.2382, 0.3693], ["C", "2i", 0.1459, 0.9051, 0.6094], ["C", "2i", 0.1776, 0.7413, 0.5115], ["C", "2i", 0.2539, 0.844, 0.5359], ["C", "2i", 0.2544, 0.0215, 0.1191], ["C", "2i", 0.2858, 0.6742, 0.431], ["C", "2i", 0.2657, 0.6756, 0.1172], ["C", "2i", 0.2761, 0.7244, 0.0086], ["C", "2i", 0.3897, 0.9698, 0.1939], ["C", "2i", 0.3752, 0.3652, 1.0042], ["C", "2i", 0.393, 0.4167, 0.8964], ["C", "2i", 0.4206, 0.1067, 0.8184], ["C", "2i", 0.4314, 0.6037, 0.1651], ["C", "2i", 0.4571, 0.7052, 0.9485], ["H", "2i", 0.0325, 0.1906, 0.9806], ["H", "2i", 0.0648, 0.3785, 0.4629], ["H", "2i", 0.1262, 0.6938, 0.1629], ["H", "2i", 0.27, 0.0097, 0.042], ["H", "2i", 0.2347, 0.3841, 0.0488], ["H", "2i", 0.3929, 0.8785, 0.4975], ["H", "2i", 0.4279, 0.5642, 0.2484], ["H", "2i", 0.4631, 0.7454, 0.8648], ["O", "2i", 0.0573, 0.491, 0.8934], ["O", "2i", 0.2511, 0.5672, 0.7538], ["N", "2i", 0.0817, 0.8352, 0.8648], ["N", "2i", 0.1439, 0.0757, 0.2649], ["N", "2i", 0.2214, 0.4971, 0.8441], ["N", "2i", 0.2663, 0.1674, 0.8337], ["N", "2i", 0.323, 0.003, 0.2826], ["Cl", "2i", 0.2346, 0.0369, 0.6367], ["Cl", "2i", 0.3356, 0.2907, 0.3138], ["F", "2i", 0.189, 0.7133, 0.3447], ["F", "2i", 0.2979, 0.5337, 0.4653], ["F", "2i", 0.4707, 0.705, 0.4017]], "relaxed_in": "r²SCAN+rVV10", "starting_structure": "a measured one from the Crystallography Open Database"}, "ground_state": {"method": "r²SCAN+rVV10", "program": "our DFT code", "energy_above_hull_meV_per_atom": 402, "magnetic_order": "none"}, "notes_on_the_results": {"notes": ["The remaining notes are on the crystal's structure and ground state.", "Its volume ends 8% smaller and its cell's b ends 8% shorter than in the measured structure from which it began. The calculation leaves out thermal and zero-point expansion."]}, "run_times": {"this_property": ["Our DFT code, r²SCAN+rVV10 single point with density of states (76 atoms, 36 k-points, 270-point k-mesh for the density of states): 10 min on 16 vCPUs (Intel Xeon)."]}}